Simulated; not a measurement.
{"material": "amorphous WO₃", "defect": "N in place of O", "method": "These results are calculated by density functional theory, in the hybrid HSE06 unless a key names another functional. The film is modelled by 6 periodic cells, with no surface, which were chosen from 7 for a low energy and a wide gap. First the learned potential PET-MAD-S 1.6 quenched them from the melt at about 70 K/ps, with springs to keep hot anions from pairing. r²SCAN then aged each by keeping whichever of over 100 local disturbances lowered it, and r²SCAN+rVV10 relaxed it to zero stress. Plain r²SCAN then relaxed its atoms once more. Each site is a random O atom of a cell. The film only relaxes about the defect, and isn't melted or annealed with it, so an impurity that was there during growth may be bonded otherwise. Our plane-wave PAW DFT code relaxed each charge at fixed volume and spin, first in r²SCAN (500 eV) from distorted starts and from the neighbouring charges' structures, and then in HSE06 (450 eV) from the best of those, at Γ. Spin–orbit coupling and zero-point motion are left out. Charged cells have Kumagai and Oba's correction, and vertical levels that of Gake et al., both in our own code, with the film's dielectric constants from perturbation theory in r²SCAN, at Γ in one to three of its cells.", "known_error": "In our tests, mostly on vacancies, H and main-group guests in oxides and nitrides, a site's thermodynamic level in HSE06 moved by 0.05 eV in VASP at the same structures (root mean square), by 0.2 in a cell four times as large, and by 0.2 with 60% more starts, which moved a mean of six sites by 0.1. Most hardly moved, and a few by 1 eV or more. Those starts moved HSE06's vertical levels by 0.4 eV, and formation energies in both HSE06 and r²SCAN by 0.2, apart from two sites in Si₃N₄. Where we compared them, HSE06's gaps of such cells lay from about 1.5 eV under measured ones (SiO₂ and AlN) to about 1 over (Nb₂O₅), so whether a level near an edge is in a real film's gap isn't settled.", "check_against_measurements": "In HSE06, eleven vertical levels in amorphous oxides were 0.9 eV from measured absorption, photoemission and detrapping energies (root mean square), which misses our bar of 0.6, though an absorption also has the attraction that these leave out. The error in a change was 1.2 eV, against 2.1 for predicting none. HSE06's thermodynamic levels in two silicate glasses failed against redox potentials in melts: under 80% of pairs were in order, and changes were worse than predicting none. A melt compensates each charge and these cells don't, and the errors follow the defect's charge, by about 1 eV for each unit.", "definitions": "A level is the Fermi level at which two relaxed charges are equal in energy, whatever barrier lies between them. A vertical level keeps the atoms of its first charge, and has no attraction between electron and hole. Each method's edges are its own highest filled and lowest empty levels of the same cell with nothing added. They can be tail states, and they and the film's own traps can lie on the miscoordinated atoms that a fast quench leaves. U is the level at which a charge gains an electron less that at which it loses one. It is given only at sites where every carrier is on or beside the defect, so its mean needn't be the difference of the mean levels. A carrier counts as spread if under about half of it lies in a sphere of 15 atoms' volume. So small a cell can't hold a shallow, hydrogen-like state. A state with no unpaired electron is spin-restricted. Each method has its own state of each charge, which is the lowest that it found, except that one with a spread carrier has to be 0.7 eV lower to count, and one with a carrier trapped elsewhere 0.5 eV. Charges that weren't tried can be lower, as the film itself can trap further carriers. A bond is any contact within 0.45 Å of the covalent radii's sum that no third atom bridges at over 80°. Formation energies have the Fermi level at the method's own valence edge, and exchange atoms with N₂ molecules and O₂ molecules. They leave out what the glass itself gained, where undoing the defect shows a gain.", "charges_tried": ["+1", "0", "−1"], "sites": 6, "levels": [{"charges": "+1/0", "above_valence_edge_in_hse06_ev": {"mean": 2.95, "standard_deviation": 0.41, "sites": 6}, "below_conduction_edge_in_hse06_ev": {"mean": 0.82, "standard_deviation": 0.47, "sites": 6}, "above_valence_edge_by_site_in_hse06_ev": [3.07, 2.92, 2.76, 2.99, 3.61, 2.35], "above_valence_edge_in_r2scan_ev": {"mean": 2.02, "standard_deviation": 0.47, "sites": 6}, "notes_on_hse06": ["At 1 of the 6 sites it lies above the conduction edge, so charge 0 is at best metastable."]}, {"charges": "0/−1", "above_valence_edge_in_hse06_ev": {"mean": 1.91, "standard_deviation": 0.38, "sites": 6}, "below_conduction_edge_in_hse06_ev": {"mean": 1.85, "standard_deviation": 0.34, "sites": 6}, "above_valence_edge_by_site_in_hse06_ev": [2.45, 1.86, 1.28, 1.84, 2.05, 1.98], "above_valence_edge_in_r2scan_ev": {"mean": 1.15, "standard_deviation": 0.39, "sites": 6}}, {"charges": "+1/−1", "above_valence_edge_in_hse06_ev": {"mean": 2.43, "standard_deviation": 0.32, "sites": 6}, "below_conduction_edge_in_hse06_ev": {"mean": 1.34, "standard_deviation": 0.34, "sites": 6}, "above_valence_edge_by_site_in_hse06_ev": [2.76, 2.39, 2.02, 2.41, 2.83, 2.17], "above_valence_edge_in_r2scan_ev": {"mean": 1.58, "standard_deviation": 0.35, "sites": 6}}], "vertical_levels": [{"from_charge": "0", "to_charge": "+1", "above_valence_edge_in_hse06_ev": {"mean": 0.14, "standard_deviation": 0.27, "sites": 6}, "below_conduction_edge_in_hse06_ev": {"mean": 3.62, "standard_deviation": 0.25, "sites": 6}, "above_valence_edge_by_site_in_hse06_ev": [0.3, 0.19, -0.23, 0.41, 0.33, -0.15], "notes_on_hse06": ["At 2 of the 6 sites it lies within the valence band."]}, {"from_charge": "0", "to_charge": "−1", "above_valence_edge_in_hse06_ev": {"mean": 3.39, "standard_deviation": 0.45, "sites": 6}, "below_conduction_edge_in_hse06_ev": {"mean": 0.37, "standard_deviation": 0.41, "sites": 6}, "above_valence_edge_by_site_in_hse06_ev": [3.8, 3.23, 2.58, 3.78, 3.57, 3.41]}, {"from_charge": "−1", "to_charge": "0", "above_valence_edge_in_hse06_ev": {"mean": 0.48, "standard_deviation": 0.28, "sites": 6}, "below_conduction_edge_in_hse06_ev": {"mean": 3.29, "standard_deviation": 0.29, "sites": 6}, "above_valence_edge_by_site_in_hse06_ev": [0.36, 0.68, 0.06, 0.3, 0.7, 0.77]}], "u_by_charge_in_hse06_ev": {"0": {"mean": -1.04, "standard_deviation": 0.47, "sites": 6}}, "states_in_hse06": [{"charge": "+1", "sites_by_where_its_carriers_lie": {"on or beside the defect": 6}, "sites_where_it_is_the_lowest_of_the_charges_tried_somewhere_in_the_gap": 6, "sites_by_unpaired_electrons": {"0": 6}, "sites_with_a_new_bond_between_anions": {"N–O": 6}, "bonds_of_the_added_N": {"W": {"mean_number": 1.8, "mean_length_angstrom": 1.95}, "O": {"mean_number": 1.0, "mean_length_angstrom": 1.4}}, "formation_energy_in_hse06_ev": {"mean": 1.92, "standard_deviation": 0.2, "sites": 6}, "formation_energy_in_r2scan_ev": {"mean": 2.79, "standard_deviation": 0.25, "sites": 6}}, {"charge": "0", "sites_by_where_its_carriers_lie": {"on or beside the defect": 6}, "sites_where_it_is_the_lowest_of_the_charges_tried_somewhere_in_the_gap": 0, "sites_by_unpaired_electrons": {"1": 6}, "sites_by_element_with_most_spin": {"N": 6}, "spin_on_the_added_N_where_the_state_has_unpaired_electrons": {"mean": 0.8, "standard_deviation": 0.05, "sites": 6}, "bonds_of_the_added_N": {"W": {"mean_number": 1.7, "mean_length_angstrom": 1.92}}, "formation_energy_in_hse06_ev": {"mean": 4.87, "standard_deviation": 0.28, "sites": 6}, "formation_energy_in_r2scan_ev": {"mean": 4.81, "standard_deviation": 0.3, "sites": 6}}, {"charge": "−1", "sites_where_it_is_the_lowest_of_the_charges_tried_somewhere_in_the_gap": 6, "sites_by_unpaired_electrons": {"0": 6}, "bonds_of_the_added_N": {"W": {"mean_number": 1.8, "mean_length_angstrom": 1.83}}, "formation_energy_in_hse06_ev": {"mean": 6.78, "standard_deviation": 0.49, "sites": 6}, "formation_energy_in_r2scan_ev": {"mean": 5.96, "standard_deviation": 0.51, "sites": 6}}], "film": {"cells": 6, "atoms_in_a_cell": {"O": 81, "W": 27}, "atoms_of_all_its_cells_by_number_of_bonds_in_r2scan": {"O": {"1": 110, "2": 355, "3": 20, "4": 1}, "W": {"4": 9, "5": 70, "6": 83}}, "density_in_r2scan_rvv10_g_per_cm3": 5.28, "static_dielectric_constant_in_r2scan": 15.91, "electronic_dielectric_constant_in_r2scan": 3.56, "gap_in_hse06_ev": 3.77, "gap_in_r2scan_ev": 2.71, "cells_found_to_trap_one_hole_stably_with_nothing_added_in_hse06": "6 of 6", "level_of_that_hole_above_valence_edge_in_hse06_ev": {"mean": 0.99, "standard_deviation": 0.1, "sites": 6}, "cells_found_to_trap_one_electron_stably_with_nothing_added_in_hse06": "6 of 6", "level_of_that_electron_above_valence_edge_in_hse06_ev": {"mean": 3.38, "standard_deviation": 0.18, "sites": 6}}, "run_times": ["a batch of r²SCAN relaxations in our DFT code, 92 runs (108 atoms): 14 to 1,052 s each on 16 vCPUs (AMD EPYC).", "a batch of HSE06 relaxations in our DFT code, 38 runs (2 to 108 atoms): 13 to 918 s each on 16 vCPUs (AMD EPYC, Intel Xeon).", "a batch of HSE06 single points in our DFT code, 6 runs (108 atoms): 274 to 5,672 s each on 16 vCPUs (AMD EPYC)."]}